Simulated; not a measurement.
{"formula": "Sr3Ag2", "space_group": "R-3", "property": "electron–phonon coupling and superconductivity", "method": {"name": "Harmonic phonons and their coupling to the electrons by linear response in r²SCAN, without spin–orbit coupling, and then the isotropic Eliashberg equations, with an assumed μ* of 0.13, the conventional value (arXiv:cond-mat/9604124), which we take at the phonons' root mean square energy", "program": "dft", "known_error": "In our tests on 39 superconductors it gave 0.3 to 5.5 times the measured transition temperature, and typically 1.3 times, on 20 its λ was typically 1.5 times the value inferred from experiment, and a few metals that hardly superconduct, or don't, got transitions of up to 12 K."}, "notes": ["The mesh of phonons stands for a supercell 13 Å wide. The electrons' smearing of 0.4 eV, with which the phonons were calculated, can hide a weak charge-density wave. For the sums over the Fermi surface, the phonons and their coupling were interpolated onto a much denser mesh.", "With an eighth of the points on the mesh for the Fermi surface, λ comes out within 1%. The full mesh's density of states is within 3% of the converged one. The phonons' own mesh wasn't refined. At q = (0, 0, 1.5) and q = (0.5, 0, 0.5) in the reciprocal axes of the cell that is given, where a distortion would double the primitive cell, the phonons are merely interpolated, so an instability there could be missed.", "A transition temperature of zero means that none was found down to 0.1 K."], "caution": "Some of these results are doubtful; see the notes after them.", "structure": {"cell": {"a": 10.006, "c": 18.578}, "sites": [["Sr", "3a", 0, 0, 0], ["Sr", "6c", 0, 0, 0.2067], ["Sr", "18f", 0.0191, 0.2598, 0.5943], ["Ag", "18f", 0.0259, 0.6006, 0.5618]], "relaxed_in": "r²SCAN", "starting_structure": "a measured one from the Crystallography Open Database"}, "values": {"electron_phonon_coupling_lambda": 0.22, "lambda_by_the_element_that_moves": {"Sr": 0.11, "Ag": 0.1}, "three_lowest_branches_share_of_lambda_percent": 25, "most_strongly_coupled_share_of_the_zone_that_gives_half_of_lambda_percent": 48, "superconducting_temperature_K": 0.0, "superconducting_temperature_at_other_mu_star_K": {"0.10": 0, "0.16": 0}, "superconducting_temperature_anisotropic_K": 0.0, "sommerfeld_coefficient_with_phonon_enhancement_mJ_per_K2_per_mol_of_formula_units": 8.6, "states_of_both_spins_at_fermi_level_per_eV_per_atom": 0.6, "plasma_energy_eV": 2.5, "root_mean_square_fermi_speed_1e6_m_per_s": 0.37, "coupling_weighted_logarithmic_mean_phonon_energy_meV": 6.7, "coupling_weighted_root_mean_square_phonon_energy_meV": 8.3, "lambda_times_mean_square_phonon_energy_meV2": 15, "phonon_energy_below_which_half_of_lambda_lies_meV": 7.3, "highest_phonon_energy_meV": 15}, "ground_state": {"method": "r²SCAN", "program": "dft", "energy_above_hull_meV_per_atom": 0, "magnetic_order": "none"}, "notes_on_the_results": {"notes": ["The density of states is averaged over much less than 0.1 eV, and a mean over that range differs from it.", "The remaining notes are on the crystal's structure and ground state.", "Learned potentials relaxed some other structures of this formula and put them higher, and DFT didn't calculate them, so one may still be lower."]}, "run_times": {"this_property": ["r²SCAN single point (15 atoms, 3×3×3 k-mesh): 6 s on 4 vCPUs (AMD EPYC 9R45).", "r²SCAN relaxation, 2 runs (15 atoms, 3 steps): 86 s (175 k-points) and 1.7 min (80 k-points) on 4 vCPUs.", "r²SCAN DFPT electron–phonon coupling with its ground state, Boltzmann resistivity and Eliashberg equations (15 atoms, 108 k-points, 4-point q-mesh, 2,048-point fine k- and q-mesh): 2.3 h on 60 vCPUs (Intel Xeon).", "Together these used 136 vCPU-hours."]}}